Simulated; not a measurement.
{"formula": "CsCaIBr2", "space_group": "I4/mcm", "property": "orbital make-up of the electronic states", "method": {"name": "r²SCAN+rVV10, with Löwdin's projections of the states", "program": "our DFT code", "known_error": "In our tests on 61 crystals, our DFT code and VASP agreed within 0.05 eV on a centre and 1 point on a share nine times in ten, but another choice of orbitals often changes a share by 10 to 60% of itself, and typically moves a centre by 0.1 eV, or by 0.3 for an early metal's d and 0.7 for a metal's p."}, "notes": ["Our DFT code projects the states on free atoms' orbitals, made orthogonal by Löwdin's method, and our own script averages over energy, so counts and shares are approximate.", "A shell's centre is the mean energy of the middle 80% of its filled states, over all its element's atoms, and its marks are the means around their 10% and 90% points. Its count includes its share of the bonds, so a formally empty shell has one too.", "Energies are from the valence-band top, and states are counted down to −17 eV. A shell may have gaps between its marks, so its centre is a mean and needn't be a level. Weight in a distant band can pull a mark far out, and the centre too.", "The shares of the highest filled and the lowest empty state are means over any states that are degenerate with them. Those within 0.3 eV can differ, since a flatter band nearby can outweigh that state.", "The rest of the states lies in shells that aren't named, such as most elements' outer s, or in no orbital, as between the atoms. Most metals' empty p shells aren't projected on, so their neighbours' counts and shares take in part of that weight.", "The empty d shell of Ca is projected on for the shares, and not for the counts.", "The empty d shell of Cs isn't projected on, so the other atoms' shares take in part of that weight.", "The d shell of Ca is wide enough to take in part of the neighbours' states, so its weight in the filled states can be too high.", "These states are calculated without spin–orbit coupling, which would split Br 4p, Cs 5p and I 5p.", "The remaining notes are on the crystal's structure and ground state.", "The gap of a halide in r²SCAN+rVV10 is typically 25 to 35% too narrow, by our tests.", "With spin–orbit coupling a gap in r²SCAN+rVV10 is usually too narrow, so it needn't be nearer the real one than the gap without."], "structure": {"cell": {"a": 7.855, "c": 12.43}, "sites": [["Cs", "4b", 0, 0.5, 0.25], ["Ca", "4c", 0, 0, 0], ["I", "4a", 0, 0, 0.25], ["Br", "8h", 0.1889, 0.6889, 0]], "relaxed_in": "r²SCAN+rVV10", "starting_structure": "a calculated one, made by putting other elements into a structure from the Materials Project or the Crystallography Open Database and relaxing it with the learned potential PET-OMat"}, "values": {"filled_shells": {"Cs 5p": {"electrons_per_atom": 6.0, "centre_eV": -6.63, "lower_mark_eV": -6.7, "upper_mark_eV": -6.6}, "I 5p": {"electrons_per_atom": 5.7, "centre_eV": -0.77, "lower_mark_eV": -1.8, "upper_mark_eV": -0.2}, "Br 4p": {"electrons_per_atom": 5.8, "centre_eV": -1.14, "lower_mark_eV": -2.1, "upper_mark_eV": -0.3}}, "shares_within_0.3_eV_of_the_valence_band_top_percent": {"I 5p": 56, "Br 4p": 42, "Ca 3d": 1, "the rest": 2}, "shares_within_0.3_eV_of_the_conduction_band_bottom_percent": {"Ca 3d": 82, "Br 4p": 1, "I 5p": 1, "the rest": 16}, "shares_of_the_highest_filled_state_percent": {"I 5p": 63, "Br 4p": 36, "Ca 3d": 1, "the rest": 1}, "shares_of_the_lowest_empty_state_percent": {"Ca 3d": 84, "I 5p": 1, "the rest": 15}}, "ground_state": {"method": "r²SCAN+rVV10", "program": "our DFT code", "energy_above_hull_meV_per_atom": 4, "magnetic_order": "none"}, "notes_on_the_results": {"notes": ["The highest energy at which Cs 5p holds most of the states is −6.54 eV, and the next band begins 3.70 eV above that."]}, "run_times": {"this_property": ["Our DFT code, r²SCAN+rVV10 single point with density of states, 2 runs (10 atoms, 4×4×4 k-mesh, 9×9×9 k-mesh for the density of states): 13 to 28 s each on 16 vCPUs.", "Of these, the runs added for the analysis of the shells (methods run: r²SCAN+rVV10) used 7.5 vCPU-minutes.", "Of these, the runs added for the analysis of the band edges (methods run: r²SCAN+rVV10) used 3.5 vCPU-minutes.", "A calculation may also rest on runs that weren't added for it."]}}